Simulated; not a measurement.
{"formula": "Ba6BiSb2As", "space_group": "P2_1/c", "property": "electric field gradients and quadrupole couplings", "method": {"name": "r²SCAN+rVV10", "program": "dft", "known_error": "In our tests on 74 crystals, 83 quadrupole couplings of various elements lay typically 10% from the measured ones, and within 25% four times in five, though small ones can be far off."}, "notes": ["The gradients are for atoms at rest. Vzz is the tensor's principal value of largest size. A coupling is the size of eQVzz/h, for the isotope's tabulated quadrupole moment Q (Stone, IAEA, INDC(NDS)-0833, 2021, and for Bi arXiv:2503.19488). A site's number counts its element's sites in the structure's order. The gradients are calculated with harder PAW data than usual, which can change the gradients at elements other than Bi by about a tenth.", "Spin–orbit coupling is left out, which can move the gradients at and beside Bi and Sb. In our tests it moved some heavy elements' by next to nothing, and Bi's in Bi₂Se₃ by over half.", "The remaining notes are on the crystal's structure and ground state.", "Without spin–orbit coupling, the gap in r²SCAN+rVV10 of a compound of Pb, Bi or Po can be far wider than the real one, as it is in PbTe and Bi₂Te₃.", "With spin–orbit coupling a gap in r²SCAN+rVV10 is usually too narrow, so it needn't be nearer the real one than the gap without."], "values": {"sites": {"Ba1": {"Vzz_1e21_V_per_m2": -13.4, "asymmetry": 0.51, "isotope": "137Ba", "quadrupole_coupling_size_MHz": 76.7, "highest_NQR_line_MHz": 40.0}, "Ba2": {"Vzz_1e21_V_per_m2": -13.8, "asymmetry": 0.46, "isotope": "137Ba", "quadrupole_coupling_size_MHz": 79.0, "highest_NQR_line_MHz": 40.9}, "Ba3": {"Vzz_1e21_V_per_m2": 13.8, "asymmetry": 0.12, "isotope": "137Ba", "quadrupole_coupling_size_MHz": 78.5, "highest_NQR_line_MHz": 39.4}, "Bi": {"Vzz_1e21_V_per_m2": 23.3, "asymmetry": 0.29, "Vzz_axis": "at 66° to its shortest bond (to Ba)", "isotope": "209Bi", "quadrupole_coupling_size_MHz": 238, "highest_NQR_line_MHz": 39.3}, "Sb": {"Vzz_1e21_V_per_m2": -7.28, "asymmetry": 0.61, "isotope": "121Sb", "quadrupole_coupling_size_MHz": 95.6, "highest_NQR_line_MHz": 27.0}, "As": {"Vzz_1e21_V_per_m2": 4.85, "asymmetry": 0.45, "isotope": "75As", "quadrupole_coupling_size_MHz": 36.5, "highest_NQR_line_MHz": 18.8}}}, "structure": {"cell": {"a": 8.479, "b": 9.132, "c": 14.574, "beta": 125.24}, "sites": [["Ba", "4e", 0.1235, 0.1783, 0.4311], ["Ba", "4e", 0.2503, 0.6949, 0.4245], ["Ba", "4e", 0.4116, 0.0799, 0.2588], ["Bi", "2a", 0, 0, 0], ["Sb", "4e", 0.2195, 0.0818, 0.748], ["As", "2d", 0.5, 0, 0.5]], "relaxed_in": "r²SCAN+rVV10", "starting_structure": "a calculated one from the Alexandria database"}, "ground_state": {"method": "r²SCAN+rVV10", "program": "dft", "energy_above_hull_meV_per_atom": 78, "magnetic_order": "none"}, "notes_on_the_results": {"notes": ["By Löwdin's projections, Bi's p orbital along the axis of Vzz holds 1.31 electrons, and the two across it 1.34 each on average. These counts move charge from anions to cations, so they compare only between sites with like neighbours, and to about 0.03 electron. In our tests an imbalance of under 0.2 electron followed the gradient poorly."]}, "run_times": {"this_property": ["r²SCAN+rVV10 single point with electric field gradients (20 atoms, 54 k-points, 800 eV cutoff): 74 s on 16 vCPUs (AMD EPYC).", "r²SCAN+rVV10 single point (20 atoms, 54 k-points): 37 s on 16 vCPUs (AMD EPYC).", "Together these used 30 vCPU-minutes."]}}